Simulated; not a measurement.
{"formula": "InTaF6", "space_group": "Fm-3m", "property": "band gap under pressure", "method": {"name": "r²SCAN, from cells of slightly less and more volume with the shape and atoms relaxed, at 0 K", "program": "dft", "known_error": "In our tests of r²SCAN on nine mostly stiff crystals without moments, the gap's dE/d ln V was on average 1.0 eV from the measured one and its dE/dP 7 meV per GPa, though a soft crystal's error per GPa can be many times that."}, "notes": ["The slopes leave out spin–orbit coupling, which can change them.", "The remaining notes are on the crystal's structure and ground state.", "The gap of a halide in r²SCAN is typically 25 to 35% too narrow, by our tests.", "With spin–orbit coupling a gap in r²SCAN is usually too narrow, so it needn't be nearer the real one than the gap without."], "caution": "Some of these results are doubtful; see the notes after them.", "values": {"gap_slope_with_pressure_meV_per_GPa": -588, "gap_slope_with_log_volume_eV": 8.25, "least_direct_gap_slope_with_log_volume_eV": 8.25, "hydrostatic_bulk_modulus_GPa": 14.0}, "structure": {"cell": {"a": 9.369}, "sites": [["In", "4a", 0, 0, 0], ["Ta", "4b", 0.5, 0.5, 0.5], ["F", "24e", 0.2964, 0, 0]], "relaxed_in": "r²SCAN", "starting_structure": "a calculated one, made by putting other elements into a structure from the Materials Project or the Crystallography Open Database and relaxing it with the learned potential PET-OMat"}, "ground_state": {"method": "r²SCAN", "program": "dft", "energy_above_hull_meV_per_atom": 27, "band_gap_eV": 4.1, "band_gap_with_spin_orbit_eV": 3.97, "magnetic_order": "none"}, "notes_on_the_results": {"notes": ["With 2% less and more volume (steps of 0.02 in ln V), and the shape and atoms relaxed, the pressure changes by +0.30 and −0.27 GPa, which is a bulk modulus of 14.0 GPa.", "The r²SCAN gap changes by −168 meV when squeezed and by +162 meV when stretched, so dE/d ln V is 8.25 eV and dE/dP is −588.0 meV per GPa.", "The gap stays direct, so the least direct gap has nearly the same slope.", "Its elastic constants didn't settle whether the structure is mechanically stable, and these results are for it with its symmetry kept.", "The remaining notes are on the crystal's structure and ground state.", "The crystal lies 27 meV per atom above another structure of this formula, one built by analogy with a form of InTaCl₆, in space group P1."]}, "run_times": {"this_property": ["r²SCAN relaxation in a fixed cell, 3 runs (8 atoms, 6×6×6 k-mesh): from 8 s (1 step) to 13 s (3 steps) on 4 vCPUs (AMD EPYC), summing to 34 s.", "r²SCAN single point with band energies, 3 runs (8 atoms, 4×4×4 k-mesh, bands at 22 k-points): 7 s each on 4 vCPUs (AMD EPYC), summing to 21 s.", "Together these used 3.7 vCPU-minutes."]}}